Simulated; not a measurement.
{"material": "amorphous Si₉₅Al₅ oxynitride with 85% N", "family": "silicate glasses and oxynitrides", "design": {"base": "Si", "second": "Al", "second_percent": 5, "third": null, "third_percent": 0, "fourth": null, "fourth_percent": 0, "nitrogen": 85}, "nominal_atomic_percent": {"Al": 2.1, "N": 49.37, "O": 8.71, "Si": 39.82}, "method": "One cell of this glass, which learned potentials quenched from the melt and DFT then relaxed. One cell's values scatter about the glass's. Springs kept the hot anions from pairing. So fast a quench leaves more disorder than a real glass has, and the composition may really crystallise or unmix. VASP then calculated the cells in r²SCAN+rVV10 at one k-point, without spin. A cell counts as relaxed if no force is over 0.15 eV/Å. A learned potential proposes how the ions follow a strain or a field, and directions in which it slides are pinned. That can leave one cell's modulus a fifth too high. The moduli are Voigt's averages, an upper bound. Neighbours are counted within 1.32 times the cation's usual distance to its three nearest anions, and their means are over the cations. The mean bond length averages each kind of bond's median. The formation energy is from the elements' crystals and molecules, whose runs had their own cutoff and k-meshes, with no correction. The electrons' responses are plain r²SCAN's. The spectrum is of independent electrons on a finer mesh, with the empty bands raised by HSE06's shift. Tauc's line is fitted where α is 30,000 to 200,000 per cm, and no gap is given where it ends well below the cells' lowest transitions. The index is at 633 nm, from ε∞ in a finite field, with that spectrum's dispersion.", "check_against_measurements": {"summary": "Against measurements on dense films and bulk glasses of oxides and oxynitrides, this method's mean error, and its root-mean-square error in a change, were: density 1% low and 5% (45 cases); Young's modulus 18% low and 21% (29 cases); index 1% high and 3% (34 cases); dielectric constant κ 3% low and 37% (76 cases); Tauc gap 13% low and 23% (31 cases, and 1 with no value). Over amorphous materials of all sorts, they were 1% high and 2% for 50 bond lengths, and 1% high and 13% for 53 coordination numbers. No formation energy or thermal conductivity was compared.", "properties": {"density": {"bar": "met", "least_change_taken_as_resolved": "12%"}, "Young's modulus": {"bar": "missed, with an error in a change of 21% (23% among films), against a bar of 11% and 64% for predicting no change", "least_change_taken_as_resolved": "26%"}, "refractive index": {"bar": "missed, with an error in a change of 4.1% among films, against a bar of 3.5% and 19% for predicting no change", "least_change_taken_as_resolved": "7%"}, "dielectric constant κ": {"bar": "missed, with an error in a change of 37% (45% among films), against a bar of 15% and 90% for predicting no change", "least_change_taken_as_resolved": "57%"}, "Tauc gap": {"bar": "missed, with an error in a change of 23%, against a bar of 9% and 39% for predicting no change", "least_change_taken_as_resolved": "26%"}, "mean bond length": {"bar": "missed, with an error in a change of 2.7% among films, against a bar of 2% and 22% for predicting no change", "least_change_taken_as_resolved": "4%"}, "mean coordination number": {"bar": "missed, with an error in a change of 13% (15% among films), against a bar of 10% and 69% for predicting no change", "least_change_taken_as_resolved": "17%"}}}, "atoms_in_the_cell": {"Al": 2, "N": 50, "O": 8, "Si": 40}, "density_g_per_cm3": 2.852, "youngs_modulus_gpa": 212.395, "mean_coordination": 3.952, "mean_bond_length_angstrom": 1.736, "formation_energy_ev_per_atom": -1.284, "static_dielectric_constant": 7.222, "refractive_index": 1.943, "tauc_gap_ev": 3.983, "bulk_modulus_gpa": 140.34, "shear_modulus_gpa": 85.11, "electronic_dielectric_constant": 3.67, "hse06_gap_between_levels_at_gamma_ev": 3.884, "failures": [], "structure_from_the_learned_potential": {"cubic_cell_side_angstrom": 10.544, "positions_angstrom": {"Al": [[3.8, 4.676, 8.806], [5.181, 8.773, 9.525]], "N": [[0.108, 6.036, 6.934], [3.241, 9.63, 1.946], [4.688, 5.809, 3.885], [8.531, 8.204, 0.364], [7.181, 6.864, 2.927], [9.546, 7.339, 2.704], [4.443, 5.045, 0.087], [6.875, 1.586, 4.402], [6.151, 4.076, 2.174], [5.461, 4.656, 8.002], [10.516, 9.294, 6.175], [2.539, 0.491, 10.145], [4.579, 0.584, 5.673], [8.733, 2.969, 5.898], [2.041, 5.142, 8.137], [2.412, 9.706, 4.705], [10.283, 9.638, 9.02], [8.058, 10.117, 2.256], [3.368, 8.736, 9.767], [5.835, 7.504, 8.241], [4.829, 8.508, 3.451], [8.842, 4.499, 3.254], [3.853, 2.626, 1.087], [0.183, 9.436, 3.349], [8.086, 5.659, 8.188], [6.327, 2.084, 7.167], [8.27, 5.379, 0.687], [2.31, 10.31, 7.4], [7.98, 2.228, 1.644], [8.868, 0.466, 7.196], [3.936, 2.784, 8.879], [9.244, 1.83, 9.607], [2.773, 4.683, 2.568], [1.783, 2.099, 3.037], [0.894, 8.634, 0.836], [1.491, 2.931, 10.026], [5.885, 9.017, 0.731], [6.778, 9.677, 6.639], [0.21, 1.17, 5.127], [1.758, 5.832, 0.226], [2.158, 7.331, 3.193], [5.53, 0.565, 2.648], [10.2, 6.858, 9.458], [8.758, 5.792, 5.32], [7.653, 0.132, 9.996], [4.935, 10.409, 8.436], [6.419, 2.879, 10.065], [0.538, 3.932, 5.144], [10.165, 4.331, 9.395], [4.354, 2.853, 3.874]], "O": [[2.486, 5.608, 5.361], [8.561, 7.955, 7.057], [1.586, 7.966, 8.005], [6.28, 7.257, 5.477], [0.294, 2.319, 7.584], [6.424, 4.077, 5.058], [4.21, 8.566, 6.346], [8.371, 9.237, 4.699]], "Si": [[3.139, 2.943, 2.63], [7.498, 9.536, 0.687], [7.221, 1.044, 2.779], [8.576, 6.19, 3.714], [0.845, 9.369, 7.612], [0.015, 2.706, 9.147], [4.977, 9.595, 2.054], [5.406, 4.22, 3.767], [9.055, 9.164, 3.263], [9.786, 1.703, 6.481], [5.739, 7.16, 3.92], [0.992, 2.443, 4.373], [0.706, 8.025, 2.459], [9.352, 4.201, 4.917], [5.272, 3.608, 0.715], [7.863, 3.983, 1.927], [2.453, 9.486, 0.451], [7.065, 2.691, 5.703], [0.935, 6.57, 8.327], [9.06, 5.547, 9.636], [5.602, 2.964, 8.475], [5.744, 0.433, 7.037], [0.725, 10.031, 4.853], [3.289, 10.212, 8.825], [9.008, 6.433, 6.875], [8.56, 9.454, 6.341], [2.996, 2.119, 10.181], [5.135, 1.306, 4.199], [10.17, 8.383, 10.214], [8.19, 6.93, 1.457], [3.073, 5.299, 1.015], [9.021, 0.275, 8.906], [1.309, 5.018, 6.314], [1.244, 4.593, 9.829], [6.425, 5.96, 8.177], [3.38, 9.96, 6.069], [7.763, 1.834, 10.492], [5.794, 8.283, 6.673], [3.114, 8.788, 3.431], [2.955, 5.872, 3.804]]}}, "structure_relaxed_by_dft": {"cubic_cell_side_angstrom": 10.53, "positions_angstrom": {"Al": [[3.79, 4.674, 8.799], [5.162, 8.745, 9.51]], "N": [[0.108, 6.032, 6.913], [3.236, 9.603, 1.944], [4.688, 5.795, 3.886], [8.514, 8.196, 0.349], [7.17, 6.864, 2.926], [9.533, 7.328, 2.681], [4.428, 5.06, 0.086], [6.874, 1.578, 4.403], [6.146, 4.075, 2.171], [5.444, 4.649, 7.983], [10.497, 9.292, 6.167], [2.524, 0.496, 10.136], [4.575, 0.579, 5.673], [8.73, 2.977, 5.899], [2.043, 5.145, 8.142], [2.405, 9.691, 4.698], [10.264, 9.637, 9.004], [8.042, 10.097, 2.245], [3.357, 8.729, 9.759], [5.825, 7.497, 8.237], [4.825, 8.489, 3.449], [8.845, 4.494, 3.238], [3.848, 2.631, 1.087], [0.181, 9.414, 3.339], [8.069, 5.652, 8.163], [6.319, 2.083, 7.156], [8.239, 5.376, 0.67], [2.313, 10.306, 7.393], [7.974, 2.221, 1.645], [8.849, 0.472, 7.177], [3.935, 2.78, 8.88], [9.22, 1.842, 9.576], [2.775, 4.662, 2.584], [1.788, 2.065, 3.019], [0.887, 8.627, 0.83], [1.482, 2.932, 10.021], [5.873, 8.984, 0.728], [6.775, 9.662, 6.627], [0.196, 1.172, 5.102], [1.717, 5.807, 0.287], [2.154, 7.31, 3.187], [5.527, 0.55, 2.65], [10.188, 6.848, 9.441], [8.752, 5.795, 5.302], [7.642, 0.14, 9.986], [4.934, 10.387, 8.434], [6.411, 2.883, 10.054], [0.548, 3.925, 5.129], [10.149, 4.33, 9.379], [4.354, 2.839, 3.877]], "O": [[2.501, 5.595, 5.366], [8.559, 7.953, 7.061], [1.578, 7.968, 7.999], [6.28, 7.229, 5.486], [0.309, 2.31, 7.574], [6.429, 4.074, 5.051], [4.204, 8.549, 6.33], [8.363, 9.211, 4.685]], "Si": [[3.141, 2.93, 2.636], [7.48, 9.521, 0.677], [7.212, 1.04, 2.777], [8.571, 6.186, 3.7], [0.844, 9.372, 7.601], [0.016, 2.708, 9.136], [4.969, 9.571, 2.052], [5.403, 4.208, 3.764], [9.041, 9.147, 3.247], [9.778, 1.704, 6.471], [5.735, 7.142, 3.927], [0.978, 2.44, 4.338], [0.705, 8.007, 2.446], [9.345, 4.203, 4.906], [5.263, 3.618, 0.713], [7.858, 3.979, 1.917], [2.439, 9.479, 0.456], [7.067, 2.687, 5.699], [0.928, 6.567, 8.301], [9.041, 5.541, 9.611], [5.595, 2.959, 8.463], [5.742, 0.428, 7.032], [0.72, 10.021, 4.837], [3.287, 10.207, 8.819], [8.995, 6.431, 6.859], [8.555, 9.444, 6.327], [2.984, 2.12, 10.175], [5.131, 1.295, 4.203], [10.156, 8.376, 10.193], [8.163, 6.925, 1.439], [3.059, 5.285, 1.032], [8.999, 0.283, 8.882], [1.31, 5.014, 6.305], [1.23, 4.595, 9.834], [6.409, 5.951, 8.158], [3.372, 9.947, 6.059], [7.756, 1.842, 10.48], [5.789, 8.269, 6.668], [3.11, 8.767, 3.433], [2.959, 5.858, 3.806]]}}, "run_times": ["melt and quench on the learned potential PET-MAD-S 1.6 (with VASP's single points, to correct its pressure), 6 runs (98 to 100 atoms): 6,793 to 10,502 s each on 4 vCPUs (AMD EPYC).", "r²SCAN+rVV10 relaxation in VASP, 6 runs (98 to 100 atoms): 164 to 418 s each on 16 vCPUs (AMD EPYC, Intel Xeon).", "r²SCAN response to a field in VASP, 4 runs (98 to 100 atoms): 452 to 946 s each on 16 vCPUs (AMD EPYC, Intel Xeon).", "r²SCAN+rVV10 force constants in VASP, 4 runs (98 to 100 atoms): 332 to 549 s each on 16 vCPUs (AMD EPYC, Intel Xeon).", "r²SCAN+rVV10 elastic constants in VASP, 6 runs (98 to 100 atoms): 464 to 794 s each on 16 vCPUs (AMD EPYC, Intel Xeon).", "HSE06 levels in VASP, 4 runs (98 to 100 atoms): 92 to 122 s each on 16 vCPUs (AMD EPYC, Intel Xeon).", "r²SCAN optical spectrum in VASP, 4 runs (98 to 100 atoms): 408 to 471 s each on 16 vCPUs (AMD EPYC)."]}